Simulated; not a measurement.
{"material": "amorphous SiO₂/largely crystalline HfO₂ with an oxide layer of 50% B and 50% La", "family": "dipole layers between amorphous silica and largely crystalline hafnia", "design": {"dopant": "B", "codopant": "La", "share": 50}, "added_cations_1e14_per_cm2": {"B": 3.63, "La": 3.63}, "method": "Learned potentials made this structure. NEP89 quenched the two films, and PET-MAD relaxed them, and then, with every mass set to 25 u, melted the middle of the stack at 5000 K, held it at 3200 K for 4.5 ps, cooled it to 1400 K in 9 ps and then to 100 K, and relaxed it. r²SCAN in our DFT code at 500 eV (PAW, Γ point, dipole correction) then relaxed it for up to 12 steps, towards 0.12 eV/Å. Atoms tagged 0 stayed where the potentials put them, and those tagged 2 moved as one body. The undoped stacks' and crystalline oxides' values were calculated beforehand in our DFT code, with the same PAW files. A threshold shift is the vacuum step of a blank, which is the same stack with a layer of HfO₂, less this stack's.", "check_against_measurements": {"summary": "This method missed its check against measured shifts twice. At first, against the stack with no layer, only three of La, Al, Y, Mg and Sc had the right sign, where four were asked. The blank was brought in after that, and Ti, Ta, Sr and three lanthanides were tried, the last with Y standing in for them in the melt. Differences between layers were then 0.32 V off (root mean square), where 0.25 was allowed and predicting no change gives 0.44. Against the blank, ten of the 11 shifts were too negative, and two of the three measured as positive weren't reproduced. The most negative shift was about twice the largest reported for it, and for the four new elements with negative measured shifts, differences were no better than predicting none. So the check supports a large change's direction, and not its size. Most measured doses are unknown, and two values are inferred from abstracts. The other elements, and the gap, thickness and energy, are unchecked.", "properties": {"threshold shift": {"bar": "missed, with differences between layers 0.32 V off, where 0.25 was allowed and predicting no change gives 0.44, and two of three measured positive shifts not reproduced", "least_change_taken_as_resolved": "0.75 V"}}}, "limits": "There is no silicon channel, gate metal or fixed charge, and the layer was put at the interface by hand. The potentials have no explicit long-range electrostatics. PET-MAD's energies favour large dipoles more than r²SCAN's do, so it probably exaggerates differences between layers. The slab's free faces can set its gap. The melt's height is fixed by an assumed volume for each oxide, which the added thickness mostly repeats.", "zero_of_the_shifts": "The blank only adds HfO₂ to HfO₂, which should shift nothing, yet its vacuum step lies 0.26 ± 0.05 V from that of the stack with no layer, for an unknown cause. So the zero of these shifts is unsure by about that much, and those from the blank were mostly more negative than the measured ones.", "cells": 127, "threshold_shift_V": {"mean": -0.439, "standard_error": 0.071}, "added_thickness_angstrom": {"mean": 2.539, "standard_error": 0.025}, "slab_gap_r2SCAN_plus_HSE06_opening_eV": {"mean": 5.016, "standard_error": 0.046}, "energy_per_cation_from_crystalline_oxide_eV": {"mean": -0.34, "standard_error": 0.027}, "single_cells_shifts_V": [-0.87, -3.02, -0.68, -2.81, -0.67, 0.2, -0.48, -0.7, -0.41, -1.29, -1.11, -0.74, 0.11, 0.25, 0.52, -1.2, -1.17, 0.03, -0.73, -0.6, -0.75, -1.32, -0.81, 0.75, -0.01, -0.77, -0.08, -0.45, 0.43, 1.15, -0.57, -0.65, -0.52, 0.51, -0.12, 0.05, 0.47, -0.9, -0.1, -0.73, 0.54, -2.04, -0.13, -1.43, 0.28, 0.0, -1.15, -0.17, -1.19, -0.13, 0.66, -0.19, 0.16, -0.23, -0.04, -0.71, -0.67, -1.09, -0.7, 0.8, -0.68, 0.43, -1.18, -1.33, -1.36, 0.33, -0.64, 0.25, -2.41, -0.12, -0.02, 0.95, -0.09, -0.32, 0.04, -0.2, -1.79, -1.35, -0.77, -1.32, -1.0, -0.17, -0.53, -0.2, -1.19, -1.34, 0.42, 1.13, -0.78, 0.59, -0.12, -0.16, -0.19, -1.25, 0.24, -1.78, 0.41, -0.78, -1.44, -0.81, -0.31, 0.96, -0.05, -0.18, -0.71, -0.23, -0.01, -1.65, -1.47, 1.48, -0.25, -1.71, 0.09, 0.21, 0.18, -0.66, -0.45, -1.08, 1.41, 0.72, -0.48, -0.22, -0.71, -1.0, 0.39, -1.06, -1.23], "report": "Means over 127 cells, each ± its standard error. Of its oxygens, 25% also bind Si and 55% Hf. Its depths have a standard deviation of 1.9 Å.\nLa: effective coordination number 5.2, with La–O bonds of 2.42 Å. Of its oxygens, 37% also bind Si and 60% Hf. Its depths have a standard deviation of 1.6 Å.\nAgainst the stack with no layer, Si–O–Si bridges change by −0.9 ± 0.2 a cell, and oxygens on just one Si by +2.0 ± 0.4. Against the blank, whose HfO₂ itself opens about two bridges, they change by +1.1 ± 0.2 and −2.1 ± 0.4.\nThickness added to the stack with no layer: +2.54 ± 0.02 Å. The melt was held 2.54 Å taller, by an assumed 35.0 Å³ for each added cation with its oxygen, so this thickness mostly repeats an input.\nGap of the whole slab: 5.02 ± 0.05 eV, against 5.09 in the blank. It is r²SCAN's mean of 4.04 eV, plus the 0.98 eV that HSE06 adds in 4 of the cells.\nIn r²SCAN the highest filled state lies 94% on O, with 32% in the two unmelted outer layers. In r²SCAN the lowest empty state lies 43% on Hf, 41% on O, 13% on La, with 59% in the two unmelted outer layers. A state's shares are as our DFT code divides it among the atoms, and another division would give other shares.\nEnergy to take in a cation from B₂O₃ (space group 152, relaxed in r²SCAN in VASP) and La₂O₃ (space group 164, relaxed in r²SCAN in VASP): −0.34 ± 0.03 eV. It includes what the fast quench leaves in the glass.\nr²SCAN's root mean square force on the melted atoms was 0.19 eV/Å before it relaxed them. The largest force left in a cell has a median of 0.10 eV/Å, and is at most 1.70.", "run_times": ["melt and quench of 2 cells with the learned potential PET-MAD, 64 runs (164 atoms): 2,577 to 6,967 s each on 4 vCPUs (AMD EPYC, Intel Xeon).", "r²SCAN relaxation in our DFT code, 128 runs (164 atoms): 108 to 1,309 s each on 16 vCPUs (AMD EPYC, Intel Xeon).", "HSE06 single point in our DFT code, 4 runs (164 atoms): 462 to 639 s each on 16 vCPUs (AMD EPYC)."]}